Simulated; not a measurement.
{"formula": "MgPd2PtO6", "space_group": "Cmmm", "property": "Seebeck coefficient against doping and temperature", "of": {"carriers": "holes"}, "method": {"name": "Boltzmann equation at a constant relaxation time, on HSE06's bands with spin–orbit coupling", "program": "The DFT code and BoltzTraP2 26.3.1", "known_error": "In our tests on five undoped semimetals at 300 K, it had the wrong sign in two, and missed the measured coefficients by 8 to 79 μV/K, while it gave another, Fe₂VAl, a false gap of about 1 eV. In later tests with the DFT code on ScAs and WSi₂, whose bands overlap by over 1 eV, it had the right signs, and missed their small coefficients by up to 7 μV/K. In our tests on 16 doped crystals with gaps under 1 eV in r²SCAN, it missed 66 measured coefficients by 20 μV/K in the median, and nine in ten by under 70. Our tests had bands that were fitted to HSE06's levels at fewer k-points."}, "notes": ["Each mass is that of one parabolic band with as many holes and the same conductivity or Seebeck coefficient. Those are of the holes alone, and count the undoped crystal's own among them.", "While one sign of carrier conducts, the coefficient depends on how the relaxation time changes with energy, and not on its length. The second set of values has scattering in proportion to the density of states, which in doped crystals missed measurements by more, nearly always falling short, and sometimes had the wrong sign.", "The highest power factor is sought among the dopings of 10¹⁷ to 10²¹ per cm³ that give the coefficient the carriers' own sign, and leave the Fermi level within 0.5 eV of the gap.", "Doping only moves the Fermi level in the static crystal's bands, which is crude at 10²¹ per cm³. Phonon drag and polarons are left out, and whether the crystal can be so doped or so heated isn't calculated."], "caution": "Some of these results are doubtful; see the notes after them.", "structure": {"cell": {"a": 7.094, "b": 9.887, "c": 3.153}, "sites": [["Mg", "2a", 0, 0, 0], ["Pd", "4f", 0.25, 0.25, 0.5], ["Pt", "2b", 0.5, 0, 0], ["O", "4j", 0, 0.149, 0.5], ["O", "8p", 0.2101, 0.3737, 0]], "relaxed_in": "r²SCAN", "starting_structure": "a calculated one from the Open Quantum Materials Database"}, "values": {"net_doping_per_cm3": [1e+18, 1e+19, 1e+20, 1e+21], "seebeck_coefficient_microvolt_per_K": {"300 K": [509, 318, 164, 63], "600 K": [239, 372, 262, 97], "900 K": [175, 202, 269, 119]}, "seebeck_coefficient_with_scattering_by_density_of_states_microvolt_per_K": {"300 K": [411, 222, 65, 85], "600 K": [53, 232, 182, 119], "900 K": [145, 166, 230, 144]}, "seebeck_coefficient_by_axis_microvolt_per_K": {"a": {"300 K": [465, 277, 106, -59], "600 K": [-358, -64, 156, -45], "900 K": [-362, -349, -124, -34]}, "b": {"300 K": [456, 272, 106, -58], "600 K": [-341, -71, 157, -42], "900 K": [-355, -341, -117, -29]}, "c": {"300 K": [513, 321, 167, 64], "600 K": [355, 407, 267, 99], "900 K": [267, 281, 286, 120]}}, "conductivity_over_relaxation_time_1e18_per_ohm_m_s": {"300 K": [0.065, 0.63, 5.4, 38], "600 K": [0.33, 0.6, 4.5, 38], "900 K": [2.0, 2.2, 4.7, 37]}, "conductivity_over_relaxation_time_by_axis_1e18_per_ohm_m_s": {"a": {"300 K": [0.0086, 0.082, 0.58, 0.87], "600 K": [0.09, 0.074, 0.3, 0.71], "900 K": [0.52, 0.47, 0.34, 0.58]}, "b": {"300 K": [0.0065, 0.062, 0.42, 0.71], "600 K": [0.073, 0.058, 0.23, 0.55], "900 K": [0.38, 0.35, 0.25, 0.45]}, "c": {"300 K": [0.18, 1.8, 15, 110], "600 K": [0.83, 1.7, 13, 110], "900 K": [5.2, 5.7, 14, 110]}}, "undoped_seebeck_coefficient_microvolt_per_K": {"300 K": 144, "600 K": 203, "900 K": 172}, "undoped_seebeck_coefficient_with_scattering_by_density_of_states_microvolt_per_K": {"300 K": -239, "600 K": 21, "900 K": 142}, "undoped_seebeck_coefficient_by_axis_microvolt_per_K": {"a": {"300 K": -422, "600 K": -382, "900 K": -364}, "b": {"300 K": -502, "600 K": -361, "900 K": -356}, "c": {"300 K": 354, "600 K": 333, "900 K": 265}}, "undoped_conductivity_over_relaxation_time_1e18_per_ohm_m_s": {"300 K": 0.0038, "600 K": 0.31, "900 K": 2.0}, "undoped_conductivity_over_relaxation_time_by_axis_1e18_per_ohm_m_s": {"a": {"300 K": 0.0013, "600 K": 0.096, "900 K": 0.52}, "b": {"300 K": 0.0016, "600 K": 0.078, "900 K": 0.38}, "c": {"300 K": 0.0084, "600 K": 0.77, "900 K": 5.2}}, "undoped_carriers_of_each_sign_per_cm3": {"300 K": 3.3e+16, "600 K": 4.6e+18, "900 K": 3.6e+19}, "fermi_level_below_the_valence_band_top_eV": {"300 K": [-0.08, -0.02, 0.06, 0.19], "600 K": [-0.16, -0.12, 0.0, 0.18], "900 K": [-0.15, -0.14, -0.06, 0.18]}, "conductivity_mass_in_electron_masses": {"300 K": [0.44, 0.45, 0.52, 0.74], "600 K": [0.59, 0.59, 0.62, 0.75], "900 K": [0.68, 0.68, 0.69, 0.76]}, "seebeck_mass_in_electron_masses": {"300 K": [1.1, 1.2, 1.5, 2.1], "600 K": [1.7, 1.7, 1.8, 1.7], "900 K": [1.7, 1.7, 1.7, 1.5]}, "highest_power_factor_over_relaxation_time_1e10_W_per_m_K2_s": {"300 K": 20, "600 K": 44, "900 K": 59}, "doping_at_that_power_factor_per_cm3": {"300 K": 5e+20, "600 K": 5e+20, "900 K": 5e+20}, "seebeck_coefficient_at_that_power_factor_microvolt_per_K": {"300 K": 101, "600 K": 153, "900 K": 169}, "gap_of_these_bands_eV": 0.32}, "ground_state": {"method": "r²SCAN", "program": "dft", "energy_above_hull_meV_per_atom": 39, "magnetic_order": "none"}, "notes_on_the_results": {"notes": ["HSE06's levels were calculated at every k-point. A rough fit to them, from r²SCAN's bands, served only to choose the first of those k-points.", "The bands have a gap of 0.32 eV, against next to no gap or overlap in r²SCAN with spin–orbit coupling.", "Within 0.3 eV of their top, the valence bands have maxima at the zone-boundary point k = (0, 0, 0.5) (one valley). Here k is in the reciprocal axes of the conventional cell. Valleys with a barrier of under 15 meV between them count as one. Where two bands cross, the interpolation can make the crossing look like a valley.", "The sums count the calculated bands' states within 1.2 eV of the band edges, with BoltzTraP2's limit on the Fermi function's argument (fd._FD_XMAX) set to 60. For the second set, our script finds the mean squared velocity at each energy in bins of 0.005 meV, on up to eight randomly shifted k-meshes.", "BoltzTraP2 interpolated the bands from 568 k-points that symmetry leaves distinct, and misses further points near the edges by about 1 meV. As a check, the sums were repeated with those further points in the interpolation, with other random shifts. That changes the given tables of Seebeck coefficients and conductivities by 1% or less, with a coefficient's size taken as at least 86 μV/K and at most 500.", "The undoped crystal's own electrons and holes change the coefficient by 10 μV/K or more up to 10¹⁹ per cm³ at 600 K and up to 10²⁰ at 900 K, and the second set's often at heavier doping and lower temperature too. Those values hang on the gap, and on giving electrons and holes the same relaxation time.", "The undoped values hang on the gap, and the coefficient above all on the assumption that electrons and holes have the same relaxation time. At 300 K the two sets disagree even in its sign, so the bands alone don't settle it. At 300 K they hold only for a perfect crystal, since a real one's defects can outnumber so few carriers.", "The values without an axis are for grains of all orientations side by side. It can conduct under 5% as well along a and along b as it does at best, so the coefficient there is of little use, and a few carriers of the other sign can set it.", "The remaining notes are on the crystal's structure and ground state.", "In r²SCAN, a gap as narrow as this crystal's is often half the real one, or less.", "Spin–orbit coupling takes the ground state's density of states at the Fermi level from 0.00 to 0.06 per eV per atom."]}, "run_times": {"this_property": ["r²SCAN+SOC single point with band energies, 10 runs (10 atoms, 432 k-points): from 10 s (bands at 10 k-points) to 20 s (bands at 126 k-points) on 16 vCPUs (AMD EPYC), summing to 2.5 min.", "Gaussian-process model of a hybrid's correction to the bands, 5 runs: 2 s each on 4 vCPUs (AMD EPYC), summing to 10 s.", "HSE06+SOC single point with band energies, 4 runs (10 atoms, 54 k-points, light settings): from 41 s (bands at 18 k-points) to 48 s (bands at 12 k-points) on 16 vCPUs (AMD EPYC), summing to 3.0 min.", "HSE06+SOC single point with band energies, 7 runs (10 atoms, 54 k-points, light settings): from 64 s (bands at 7 k-points) to 9.5 min (bands at 116 k-points) on 16 vCPUs (Intel Xeon), summing to 35 min.", "BoltzTraP2, band interpolation and Boltzmann transport, 2 runs (10 atoms, 4 bands): 31 s (568 irreducible k-points) and 39 s (596 irreducible k-points) on 4 vCPUs (Intel Xeon).", "BoltzTraP2, band interpolation and search for valleys (10 atoms, 4 bands, 568 irreducible k-points): 30 s on 4 vCPUs (Intel Xeon).", "Together these used 11 vCPU-hours."]}}